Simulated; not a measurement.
{"formula": "Y2PdCuGa4", "space_group": "Amm2", "property": "phonon-limited electrical resistivity", "method": {"name": "Harmonic phonons and their coupling to the electrons by linear response in r²SCAN, without spin–orbit coupling, and then the Boltzmann equation, whose result our own script scales to the converged plasma energy", "program": "dft", "known_error": "In our tests it gave 0.35 to 1.6 times the measured resistivities of 37 compounds, and typically 0.85 times."}, "notes": ["The mesh of phonons stands for a supercell 12 Å wide. The electrons' smearing of 0.4 eV, with which the phonons were calculated, can hide a weak charge-density wave. For the sums over the Fermi surface, the phonons and their coupling were interpolated onto a much denser mesh.", "The resistivity that is given without an axis is the inverse of the conductivity's mean over directions, the mean free path is a mean too, and the plasma energy a root mean square.", "In our tests on 20 superconductors, λ in r²SCAN was typically 1.5 times the value inferred from experiment."], "caution": "Some of these results are doubtful; see the notes after them.", "values": {"resistivity_300K_microohm_cm": 30, "resistivity_by_axis_300K_microohm_cm": {"a": 42, "b": 26, "c": 26}, "resistivity_rise_300K_percent_per_K": 0.36, "resistivity_77K_microohm_cm": 5.1, "resistivity_of_8nm_wire_along_best_of_three_axes_300K_microohm_cm": 45, "current_weighted_mean_free_path_300K_nm": 10, "drude_lifetime_300K_fs": 15, "electronic_thermal_conductivity_by_wiedemann_franz_300K_W_per_m_K": 25, "plasma_energy_eV": 3.3, "plasma_energy_by_axis_eV": {"a": 2.7, "b": 3.6, "c": 3.6}, "root_mean_square_fermi_speed_1e6_m_per_s": 0.52, "states_of_both_spins_at_fermi_level_per_eV_per_atom": 0.28, "electron_phonon_coupling_lambda": 0.3, "transport_electron_phonon_coupling": 0.3, "phonon_energy_below_which_half_of_the_transport_coupling_lies_meV": 14, "phonon_energy_below_which_half_of_the_resistivity_at_77K_lies_meV": 13}, "structure": {"cell": {"a": 6.549, "b": 4.351, "c": 10.064}, "sites": [["Y", "2a", 0, 0, 0], ["Y", "2b", 0.5, 0, 0.1736], ["Pd", "2a", 0, 0, 0.2895], ["Cu", "2b", 0.5, 0, 0.8823], ["Ga", "4c", 0.1991, 0, 0.7151], ["Ga", "4c", 0.3069, 0, 0.4595]], "relaxed_in": "r²SCAN", "starting_structure": "a calculated one from the Open Quantum Materials Database"}, "ground_state": {"method": "r²SCAN", "program": "dft", "energy_above_hull_meV_per_atom": 12, "magnetic_order": "none"}, "notes_on_the_results": {"notes": ["In μΩ cm, the resistivity is 1207 times the transport coupling, λ_tr, over the square of the plasma energy in eV, times 0.97 for how fully 300 K excites the phonons, and times 0.94 for the rest: the current favours the states that scatter least, and the bands change within kT of the Fermi level. The rise with temperature and the value at 77 K are by Ziman's formula, which at 77 K lay 10 to 80% above the full Boltzmann equation in our tests.", "The wire is a square one along c, the best of three directions at right angles, whose walls scatter every electron diffusely. Wires in other directions may differ: in our two tests on cubic metals, they gave up to 7% more in NiAl, and about twice as much in ReO₃.", "The mean free path isn't scaled to the converged plasma energy, and its convergence with the mesh for the Fermi surface wasn't checked. With an eighth of the points on the mesh for the Fermi surface, the resistivity comes out within 1%, and the wire's differs by 1%. The full mesh's density of states is within 3% of the converged one. The phonons' own mesh wasn't refined. At q = (0, 0.5, 0.5), q = (0.5, 0, 0) and q = (0.5, 0, 1) in the reciprocal axes of the cell that is given, where a distortion would double the primitive cell, the phonons are merely interpolated, so an instability there could be missed."]}, "run_times": {"this_property": ["r²SCAN single point, 2 runs (8 atoms): 14 s (72 k-points) and 51 s (600 k-points) on 4 vCPUs (Intel Xeon).", "r²SCAN relaxation (8 atoms, 300 k-points, 2 steps): 10 s on 16 vCPUs (Intel Xeon).", "r²SCAN DFPT electron–phonon coupling with its ground state, Boltzmann resistivity and Eliashberg equations (8 atoms, 324 k-points, 12-point q-mesh, 6,144-point fine k- and q-mesh): 81 min on 60 vCPUs (Intel Xeon).", "Together these used 81 vCPU-hours."]}}